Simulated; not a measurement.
{"material": "amorphous As₃₁Se₅₈Te₁₁", "nominal_atomic_percent": {"As": 31.0, "Se": 58.0, "Te": 11.0}, "how_its_cells_were_made": "A learned potential (a NEP) cooled 6 melts of about 100 atoms (starting temperature 1200 K) at 0.7 K/ps, under 0.3 GPa, and another, PET-MAD, annealed them. VASP, in r²SCAN+rVV10 without spin, then relaxed each glass's atoms and volume at 0 K. The melts were cooled under a load, which was chosen to bring six trial glasses near their measured densities. So fast a quench leaves more disorder than a real glass has, and the composition may really crystallise or unmix.", "cell": "Number 4 of 6. One cell's values scatter about the glass's.", "atoms_in_the_cell": {"As": 32, "Se": 59, "Te": 11}, "structure": {"method": "A learned potential's quench, last relaxed in r²SCAN+rVV10 by our DFT code.", "cubic_cell_side_angstrom": 14.471, "positions_angstrom": {"As": [[5.16, 7.02, 9.36], [2.46, 0.28, 1.61], [2.44, 11.49, 10.95], [3.3, 3.6, 2.7], [11.47, 7.09, 1.81], [11.81, 2.58, 8.3], [8.37, 6.14, 4.51], [6.29, 0.32, 13.65], [14.01, 1.74, 9.22], [4.64, 9.9, 4.26], [10.21, 13.8, 8.4], [1.32, 12.37, 3.07], [5.3, 1.57, 9.45], [7.9, 2.98, 14.29], [7.28, 10.06, 13.47], [1.48, 6.26, 4.55], [9.75, 11.39, 1.3], [5.43, 5.05, 12.64], [0.43, 5.85, 1.33], [8.19, 9.15, 6.12], [3.68, 13.01, 5.76], [4.11, 12.2, 14.14], [13.11, 7.73, 8.39], [11.06, 13.91, 12.07], [12.18, 9.01, 11.67], [12.53, 3.76, 0.41], [6.48, 5.11, 1.7], [8.07, 11.5, 10.25], [6.33, 3.87, 7.22], [9.96, 13.16, 4.84], [8.99, 8.21, 11.01], [2.0, 7.96, 7.37]], "Se": [[8.01, 1.41, 12.42], [5.82, 10.76, 9.78], [0.82, 1.84, 1.28], [10.76, 5.34, 0.3], [7.46, 10.67, 1.31], [5.17, 4.72, 3.73], [3.78, 13.22, 12.0], [12.31, 5.69, 3.63], [4.77, 6.07, 0.29], [11.96, 12.28, 13.58], [10.4, 11.88, 6.87], [10.78, 9.19, 9.7], [3.39, 2.04, 10.81], [6.65, 8.84, 8.67], [12.91, 8.7, 6.07], [7.56, 7.11, 2.45], [10.22, 8.55, 13.07], [8.37, 2.66, 6.7], [5.37, 7.32, 11.72], [12.95, 6.73, 11.29], [4.85, 10.0, 13.57], [0.85, 1.81, 7.22], [1.38, 5.49, 13.57], [7.03, 10.53, 4.51], [13.37, 12.95, 2.78], [2.0, 3.87, 4.71], [10.27, 11.09, 3.67], [6.84, 7.14, 6.15], [0.17, 3.7, 10.57], [10.16, 2.19, 9.79], [9.51, 13.84, 1.16], [9.69, 5.75, 8.13], [5.51, 2.51, 0.0], [3.13, 8.34, 9.44], [11.66, 12.73, 10.02], [3.47, 6.97, 5.77], [9.28, 5.8, 10.44], [14.31, 9.58, 9.26], [2.4, 6.81, 2.4], [7.89, 12.21, 12.56], [7.28, 14.35, 1.44], [12.93, 1.03, 12.2], [11.73, 1.15, 6.36], [3.5, 13.71, 8.12], [0.56, 11.76, 12.42], [11.86, 4.98, 7.69], [0.8, 10.0, 3.78], [11.76, 2.17, 2.1], [6.51, 3.69, 9.62], [0.54, 6.16, 7.78], [3.84, 1.26, 3.27], [7.8, 5.13, 13.18], [7.98, 13.7, 9.35], [1.34, 13.39, 5.28], [3.79, 10.69, 6.42], [13.61, 7.84, 0.96], [4.66, 2.11, 7.18], [4.13, 11.83, 3.0], [9.91, 7.92, 4.86]], "Te": [[7.78, 1.82, 4.38], [2.5, 4.22, 9.77], [13.56, 14.08, 0.51], [13.68, 2.45, 5.32], [1.77, 10.93, 0.02], [10.55, 3.81, 3.66], [11.52, 3.14, 12.5], [7.34, 13.62, 4.95], [0.84, 7.39, 12.03], [1.29, 13.04, 9.14], [0.44, 10.23, 6.3]]}}, "density": {"method": "The volume that VASP's r²SCAN+rVV10 gave after the learned potential's quench.", "known_error": "It was about 4% under the measured density in 32 chalcogenide glasses and films.", "g_per_cm3": 4.64}, "thermal_conductivity": {"method": "Calculated by the harmonic theory of Allen and Feldman, in r²SCAN+rVV10 without spin, by our plane-wave PAW DFT code. That relaxed the cell's atoms again at its volume, to 0.003 eV/Å, and found its force constants by perturbation theory, at 300 eV and Γ. They were interpolated to 4×4×4 wavevectors. The long-ranged forces of the Born charges are left out in this cell, where the filled and empty levels at that k-point, which may be a defect's, lie within 0.5 eV, and the levels there are smeared by 0.05 eV. A mode's diffusivity sums its couplings to the others by the heat flux, and we gave that sum's delta function a Gaussian's standard deviation of 0.35 meV, which is four spacings of the lower half of the modes. The modes have Bose–Einstein statistics, and the structure is frozen at every temperature. Anharmonicity, the long free paths of sound waves, any electrons' heat and a film's interfaces are left out.", "known_error": "It usually reads low, and it failed its check on changes. For about 35 chalcogenide glasses and films at room temperature, it gave a median of about 0.75 of the measured value, and 0.6 to 1.15 for eight in ten. Most bulk selenides read about 0.7, as did Ge₂Sb₂Te₅, the best-measured film, while one laboratory's films and two Te-rich glasses mostly read high. It followed the changes among bulk Ge–Ga–Se glasses, but among like tellurides it did worse than assuming none. Other temperatures are unchecked, and many such glasses soften or crystallise below 600 K.", "cautions": ["Some of these results are doubtful; see the notes after them."], "at_300_k_w_per_m_k": 0.154, "along_x_y_and_z_at_300_k_w_per_m_k": [0.136, 0.133, 0.192], "by_temperature_w_per_m_k": {"100 K": 0.141, "150 K": 0.148, "200 K": 0.151, "250 K": 0.153, "300 K": 0.154, "400 K": 0.155, "500 K": 0.155, "600 K": 0.155}, "notes_on_the_results": {"cautions": ["In this cell, some interpolated modes away from Γ are imaginary, and are left out."]}}, "run_times": ["r²SCAN+rVV10 relaxation, perturbation theory and Allen–Feldman sums in our DFT code (102 atoms): 1,073 s on 16 vCPUs (AMD EPYC)."]}